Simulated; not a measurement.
{"material": "amorphous Bi₆₈Pb₃₂ oxide", "nominal_atomic_percent": {"Bi": 29.06, "O": 57.26, "Pb": 13.68}, "how_its_cells_were_made": "The learned potential PET-MAD-S 1.6 cooled 6 melts of about 102 atoms (starting temperature 4000 to 4400 K) at 88 to 97 K/ps, with its pressure corrected to DFT's, to 45% of their starting temperature, and then to 300 K in a few ps. VASP, in r²SCAN+rVV10 without spin, then relaxed each glass's atoms and volume at 0 K. Springs kept the hot anions from pairing. So fast a quench leaves more disorder than a real glass has, and the composition may really crystallise or unmix.", "cell": "Number 3 of 6. One cell's values scatter about the glass's.", "atoms_in_the_cell": {"Bi": 30, "O": 59, "Pb": 14}, "structure": {"method": "A learned potential's quench, last relaxed in r²SCAN+rVV10 by our DFT code.", "cubic_cell_side_angstrom": 12.884, "positions_angstrom": {"Bi": [[3.52, 11.84, 3.09], [6.09, 0.91, 9.61], [2.12, 5.47, 2.01], [3.34, 8.03, 3.88], [4.31, 0.98, 5.8], [8.85, 3.43, 10.05], [6.42, 7.83, 5.71], [9.3, 0.25, 7.74], [9.11, 6.89, 12.14], [2.53, 7.9, 12.39], [0.59, 9.95, 2.3], [8.14, 4.91, 4.5], [7.19, 10.92, 4.59], [12.47, 12.87, 0.6], [2.97, 11.72, 12.41], [12.11, 8.75, 11.94], [3.29, 5.4, 6.33], [9.42, 11.75, 11.02], [12.1, 4.77, 12.27], [4.61, 3.66, 3.31], [3.77, 10.12, 6.66], [6.01, 6.69, 1.8], [10.38, 9.5, 8.49], [11.58, 0.48, 4.36], [9.98, 7.24, 2.56], [10.4, 3.54, 2.06], [4.24, 4.44, 12.07], [0.85, 12.32, 6.88], [10.35, 3.38, 6.65], [8.31, 6.52, 8.48]], "O": [[10.29, 1.64, 3.21], [3.49, 0.96, 3.7], [12.01, 11.65, 8.09], [9.57, 0.64, 9.93], [6.63, 2.9, 9.76], [11.74, 1.79, 6.05], [11.73, 8.02, 3.86], [4.58, 5.16, 7.98], [2.35, 9.3, 5.32], [2.36, 3.6, 3.44], [8.9, 11.24, 8.88], [10.37, 2.32, 8.41], [4.44, 1.19, 8.37], [6.06, 12.63, 4.95], [11.12, 12.86, 11.91], [10.21, 5.3, 0.21], [11.26, 6.87, 11.15], [7.07, 5.56, 6.15], [0.61, 7.56, 0.26], [1.48, 0.12, 8.73], [5.11, 9.57, 5.0], [8.07, 6.94, 1.25], [3.39, 3.82, 0.97], [2.22, 1.72, 6.51], [12.39, 10.72, 0.62], [8.89, 6.81, 4.36], [4.04, 5.64, 2.97], [5.73, 5.63, 0.05], [11.32, 4.86, 3.37], [1.62, 10.43, 7.69], [3.79, 12.68, 1.15], [8.93, 12.24, 4.75], [3.24, 12.01, 5.88], [7.24, 0.6, 7.95], [10.47, 8.65, 0.41], [8.75, 2.22, 6.02], [0.36, 1.6, 3.73], [11.25, 3.66, 10.73], [10.32, 6.93, 8.04], [1.42, 11.84, 2.79], [2.66, 7.38, 7.74], [4.55, 3.84, 5.43], [2.34, 10.1, 0.64], [8.67, 4.27, 8.11], [2.75, 5.83, 11.71], [10.85, 10.32, 10.45], [12.03, 3.12, 0.85], [4.38, 6.96, 5.43], [5.9, 8.04, 7.72], [12.53, 8.59, 9.12], [1.23, 12.87, 12.22], [7.61, 9.92, 6.43], [8.52, 8.64, 9.35], [3.24, 7.31, 1.3], [1.66, 6.65, 3.97], [9.28, 9.23, 3.1], [11.61, 10.84, 3.13], [8.5, 5.56, 10.44], [6.61, 5.05, 3.05]], "Pb": [[0.46, 10.95, 9.72], [11.79, 1.52, 10.06], [6.92, 10.06, 8.58], [8.03, 1.26, 4.15], [12.45, 6.22, 4.83], [4.35, 7.07, 9.1], [12.12, 6.37, 9.14], [1.93, 1.84, 2.09], [2.46, 2.08, 8.7], [10.65, 9.73, 4.82], [0.86, 8.44, 7.01], [6.33, 3.62, 7.3], [0.89, 3.06, 5.28], [9.97, 10.62, 1.54]]}}, "density": {"method": "The volume that VASP's r²SCAN+rVV10 gave after the learned potential's quench.", "known_error": "It was 4% from the measured density (root mean square) in 45 oxide glasses and dense films.", "g_per_cm3": 7.85}, "thermal_conductivity": {"method": "Calculated by the harmonic theory of Allen and Feldman, in r²SCAN+rVV10 without spin, by our plane-wave PAW DFT code. That relaxed the cell's atoms again at its volume, to 0.003 eV/Å, and found its force constants by perturbation theory, at 500 eV and Γ. They were interpolated to 4×4×4 wavevectors, with the long-ranged forces of the Born charges. A mode's diffusivity sums its couplings to the others by the heat flux, and we gave that sum's delta function a Gaussian's standard deviation of 0.59 meV, which is four spacings of the lower half of the modes. The modes have Bose–Einstein statistics, and the structure is frozen at every temperature. Anharmonicity, the long free paths of sound waves, any electrons' heat and a film's interfaces are left out.", "known_error": "It usually reads low, and it failed its check on films. For about 55 bulk oxide glasses at room temperature, it gave a median 0.8 of the measured value, and 0.65 to 1.1 for eight in ten. About a quarter of those were measured as diffusivities, which we multiplied by our own heat capacities. For 19 oxide and nitride films the median was 0.8 too, but that range was 0.5 to 1.6, and it predicted the changes between one laboratory's films no better than assuming none. In–Zn and In–Ga–Zn oxides read 0.45 to 0.75, and no oxide of Hf or Zr could be checked. Other temperatures are nearly unchecked, and the cold values can be much lower still, as Si₃N₄'s was at 100 K.", "cautions": ["Some of these results are doubtful; see the notes after them."], "at_300_k_w_per_m_k": 0.353, "along_x_y_and_z_at_300_k_w_per_m_k": [0.373, 0.378, 0.307], "by_temperature_w_per_m_k": {"100 K": 0.214, "150 K": 0.269, "200 K": 0.308, "250 K": 0.334, "300 K": 0.353, "400 K": 0.374, "500 K": 0.386, "600 K": 0.393}, "notes_on_the_results": {"cautions": ["In this cell, some interpolated modes away from Γ are imaginary, and are left out."]}}, "dielectric_response": {"method": "Perturbation theory in r²SCAN+rVV10 by our DFT code, on a shifted 2×2×2 mesh, with the ions' part from the harmonic modes at Γ. One soft mode can dominate that part in a cell.", "known_error": "These weren't themselves checked against measurements. In 356 oxide cells both constants were a median 2% above those of a method in VASP, whose static constant erred by about 25% against measured oxides. That one was 1.6 to 1.8 times too high for five of nine films with much La or Zr, and only 0.4 to 0.6 of the four highest measured constants, those of Nb₂O₅, SrTa₂O₆, LaLuO₃ and a bismuth borate.", "electronic_dielectric_constant": 4.87, "static_dielectric_constant": 27.0, "mean_born_charges_e": {"Bi": 3.59, "O": -2.49, "Pb": 2.78}}, "run_times": ["r²SCAN+rVV10 relaxation, perturbation theory with a field and Allen–Feldman sums in our DFT code (103 atoms): 2,443 s on 16 vCPUs (AMD EPYC)."]}